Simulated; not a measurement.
{"formula": "RbGd2AgS4", "space_group": "Cmcm", "property": "Mössbauer parameters", "of": {"nucleus": "155Gd"}, "method": {"name": "r²SCAN+rVV10", "program": "dft", "known_error": "In our tests its isomer shifts missed 17 measured ones by 0.02 mm/s on average, of a range of 0.7."}, "notes": ["The parameters are for atoms at rest. Velocities are for the γ ray of 86.5 keV. The coupling is eQVzz, for the ground level's tabulated quadrupole moment Q of +1270 mb (Stone, IAEA, INDC(NDS)-0833, 2021).", "The isomer shift is against a source in SmPd₃, from the density at the nucleus by a straight line that is fitted to the measured shifts of 17 sites. Thirteen of those sites are in closely related silicides, and none is in an oxide. In our tests on three metals, Vzz was 0.4 to 1.6 times the measured one.", "Spin–orbit coupling is left out, which can move the gradients at and beside Gd. In our tests it moved some heavy elements' by next to nothing, and Bi's in Bi₂Se₃ by over half.", "The gradients are those of the magnetic state, whose order, uneven filling of the orbitals or slight distortion can give a site a gradient or an asymmetry that the structure's symmetry forbids.", "The remaining notes are on the crystal's structure and ground state.", "The gap in r²SCAN+rVV10 is typically 20 to 30% too narrow, by our tests.", "r²SCAN+rVV10 can choose the wrong magnetic order, or give one to a crystal that really has none."], "structure": {"cell": {"a": 4.083, "b": 13.677, "c": 14.185}, "sites": [["Rb", "4c", 0, 0.1149, 0.25], ["Ag", "4c", 0, 0.8352, 0.25], ["Gd", "8f", 0, 0.368, 0.0642], ["S", "4a", 0, 0, 0], ["S", "4c", 0, 0.4387, 0.25], ["S", "8f", 0, 0.2627, 0.6018]], "relaxed_in": "r²SCAN+rVV10", "starting_structure": "a calculated one, made by putting other elements into a structure from the Materials Project or the Crystallography Open Database and relaxing it with the learned potential PET-OMat"}, "values": {"sites": {"Gd": {"isomer_shift_mm_per_s": 0.56, "quadrupole_coupling_mm_per_s": 1.82, "Vzz_1e21_V_per_m2": 4.13, "asymmetry": 0.01, "Vzz_axis": "at 53° to its shortest bond (to S)"}}}, "ground_state": {"method": "r²SCAN+rVV10", "program": "dft", "energy_above_hull_meV_per_atom": 13, "magnetic_order": "antiferromagnetic"}, "notes_on_the_results": {"notes": ["No hyperfine field is given, since in our tests at Eu and Gd its contact part was 3 to 8 times the whole measured field."]}, "run_times": {"this_property": ["r²SCAN+rVV10 single point with electric field gradients (16 atoms, 96 k-points, spin-polarised): 85 s on 16 vCPUs (Intel Xeon)."]}}